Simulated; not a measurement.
{"formula": "ZrCrP", "space_group": "P4/nmm", "property": "magnetic ordering temperature, exchange couplings and magnons", "method": {"name": "r²SCAN linear response, with a classical Monte Carlo", "program": "The DFT code and UppASD 6.0.2"}, "notes": ["These values belong to the calculated collinear order, which may well not be the real one, and another order would have others.", "The spins are turned slightly, with all the electrons free to relax, and the energy is mapped on E = −Σ J e·e over pairs of unit vectors, so a positive J favours parallel spins.", "The Curie–Weiss temperature is much rougher than an ordering temperature, and can have the wrong sign where couplings compete.", "A coupling's neighbours are the number of such pairs that an atom of its first site has, on average.", "The remaining notes are on the crystal's structure and ground state.", "r²SCAN puts the magnetic metals Cr, Fe and Co too low in energy beside many of their compounds, so one that has been made can seem unstable, most of all where that element is among its competing phases.", "r²SCAN can give a metal moments that are too large, or that the real one lacks, and can choose the wrong order.", "r²SCAN's large moments on Cr made several metals' volumes over 5% too large in our tests."], "caution": "Some of these results are doubtful; see the notes after them.", "structure": {"origin_choice": 2, "cell": {"a": 3.669, "c": 6.879}, "sites": [["Zr", "2c", 0.25, 0.25, 0.3503], ["Cr", "2a", 0.75, 0.25, 0], ["P", "2c", 0.25, 0.25, 0.7556]], "relaxed_in": "r²SCAN", "starting_structure": "a calculated one from the Alexandria database"}, "values": {"neel_temperature_K": 1110, "mean_field_temperature_K": 2130, "curie_weiss_temperature_K": -1170, "model_keeps_the_order": true, "magnon_bandwidth_meV": 536, "fastest_magnon_speed_km_per_s": 120, "mean_spins_with_what_they_induce_μB": {"Cr": 2.53}, "chief_couplings": [{"pair": "Cr–Cr", "distance_Å": 2.59, "neighbours": 4, "spins": "opposed", "J_meV": -111.6}, {"pair": "Cr–Cr", "distance_Å": 3.67, "neighbours": 4, "spins": "parallel", "J_meV": 25.9}, {"pair": "Cr–Cr", "distance_Å": 7.35, "neighbours": 8, "spins": "opposed", "J_meV": 3.9}, {"pair": "Cr–Cr", "distance_Å": 7.35, "neighbours": 4, "spins": "parallel", "J_meV": 1.1}, {"pair": "Cr–Cr", "distance_Å": 7.79, "neighbours": 4, "spins": "opposed", "J_meV": -1.8}, {"pair": "Cr–Cr", "distance_Å": 7.79, "neighbours": 8, "spins": "parallel", "J_meV": -1.2}, {"pair": "Cr–Cr", "distance_Å": 9.0, "neighbours": 8, "spins": "opposed", "J_meV": -3.7}, {"pair": "Cr–Cr", "distance_Å": 9.0, "neighbours": 8, "spins": "opposed", "J_meV": -1.6}]}, "ground_state": {"method": "r²SCAN", "program": "dft", "energy_above_hull_meV_per_atom": 33, "magnetic_order": "antiferromagnetic"}, "notes_on_the_results": {"notes": ["In this calculation it is a metal.", "All of one atom's couplings add up to: Cr +549 meV. In such a sum each counts as positive where it favours this order. The model fades them out between 12 and 24 Å, and each sum is of the faded ones, though the chief couplings are given whole. In the model, parallel spins lie 427 meV per spin above this order, with the structure held.", "This order isn't quite stable in the model, but cooling it in UppASD finds nothing that is lower by a thousandth of its energy.", "In one direction its order has next to no stiffness, since its layers or chains are hardly coupled or since couplings cancel, and a lone layer or chain of such spins never quite orders. So the Monte Carlo's figure is only an estimate: the temperature at which the order spreads across the finite sample that was simulated, or across one of its layers. Whether and where the real crystal orders would depend on its anisotropy and on quantum fluctuations, which are left out.", "The magnons are from linear spin-wave theory without anisotropy. The long waves' speed in the slowest direction couldn't be settled. The higher magnons would be broadened by the electrons' spin flips.", "The response is on a k-mesh of 1,000 points, with a smearing of 0.1 eV.", "A metal's distant couplings converge slowly. In our test on 142 metals of up to 16 atoms, by the force theorem, a k-mesh 1.5 times as fine, with the couplings faded out by 36 Å, changed the mean-field temperature by a median 1%. It changed those stiffnesses and magnon speeds that we would give as values by a median 3%, and one in ten by over 14%, and it reversed the order's stability against small turns in 9 of the metals.", "The remaining notes are on the crystal's structure and ground state.", "The crystal's relaxation began in space group C2/m with 6 atoms in the primitive cell, and ended within 0.03 Å of the higher symmetry of space group P4/nmm.", "Another structure of this formula, one from the Materials Project in space group Pnma, lies 12 meV per atom below the crystal."]}, "run_times": {"this_property": ["r²SCAN single point (6 atoms, 192 k-points, spin-polarised, light settings): 5 s on 4 vCPUs (Intel Xeon).", "r²SCAN single point with exchange couplings (6 atoms, 1,000 k-points, spin-polarised): 7.6 min on 8 vCPUs (Intel Xeon).", "UppASD, classical Heisenberg Monte Carlo temperature scan with the model's ground state and spin waves (2 spins and 1,250 couplings per cell, supercells of some thousands of spins): 9.3 min on 4 vCPUs (AMD EPYC).", "Together these used 99 vCPU-minutes."]}}